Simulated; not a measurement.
{"material": "amorphous Zn₇₀Ga₁₆Sn₁₄ oxide", "family": "amorphous oxide semiconductors", "design": {"base": "Zn", "second": "Sn", "second_percent": 14, "third": "Ga", "third_percent": 16, "fourth": null, "fourth_percent": 0}, "nominal_atomic_percent": {"Ga": 7.21, "O": 54.95, "Sn": 6.31, "Zn": 31.53}, "method": "One cell of this glass, which learned potentials quenched from the melt and DFT then relaxed. One cell's values scatter about the glass's. Springs kept the hot anions from pairing. So fast a quench leaves more disorder than a real glass has, and the composition may really crystallise or unmix. VASP then calculated the cells in r²SCAN+rVV10 at one k-point, without spin. A cell counts as relaxed if no force is over 0.15 eV/Å. A learned potential proposes how the ions follow a strain or a field, and directions in which it slides are pinned. That can leave one cell's modulus a fifth too high. The moduli are Voigt's averages, an upper bound. Neighbours are counted within 1.32 times the cation's usual distance to its three nearest anions, and their means are over the cations. The mean bond length averages each kind of bond's median. The formation energy is from the elements' crystals and molecules, whose runs had their own cutoff and k-meshes, with no correction. The electrons' responses are plain r²SCAN's. The spectrum is of independent electrons on a finer mesh, with the empty bands raised by HSE06's shift. Tauc's line is fitted where α is 30,000 to 200,000 per cm, and no gap is given where it ends well below the cells' lowest transitions. The index is at 633 nm, from ε∞ in a finite field, with that spectrum's dispersion.", "check_against_measurements": {"summary": "Against measurements on dense films and bulk glasses of oxides and oxynitrides, this method's mean error, and its root-mean-square error in a change, were: density 1% low and 5% (45 cases); Young's modulus 18% low and 21% (29 cases); index 1% high and 3% (34 cases); dielectric constant κ 3% low and 37% (76 cases); Tauc gap 13% low and 23% (31 cases, and 1 with no value). Over amorphous materials of all sorts, they were 1% high and 2% for 50 bond lengths, and 1% high and 13% for 53 coordination numbers. No formation energy or thermal conductivity was compared.", "properties": {"density": {"bar": "met", "least_change_taken_as_resolved": "12%"}, "Young's modulus": {"bar": "missed, with an error in a change of 21% (23% among films), against a bar of 11% and 64% for predicting no change", "least_change_taken_as_resolved": "26%"}, "refractive index": {"bar": "missed, with an error in a change of 4.1% among films, against a bar of 3.5% and 19% for predicting no change", "least_change_taken_as_resolved": "7%"}, "dielectric constant κ": {"bar": "missed, with an error in a change of 37% (45% among films), against a bar of 15% and 90% for predicting no change", "least_change_taken_as_resolved": "57%"}, "mean bond length": {"bar": "missed, with an error in a change of 2.7% among films, against a bar of 2% and 22% for predicting no change", "least_change_taken_as_resolved": "4%"}, "mean coordination number": {"bar": "missed, with an error in a change of 13% (15% among films), against a bar of 10% and 69% for predicting no change", "least_change_taken_as_resolved": "17%"}}}, "atoms_in_the_cell": {"Ga": 6, "O": 55, "Sn": 7, "Zn": 32}, "density_g_per_cm3": 6.039, "youngs_modulus_gpa": 117.009, "mean_coordination": 4.667, "mean_bond_length_angstrom": 2.001, "formation_energy_ev_per_atom": -1.693, "bulk_modulus_gpa": 110.14, "shear_modulus_gpa": 44.223, "failures": [], "structure_from_the_learned_potential": {"cubic_cell_side_angstrom": 10.532, "positions_angstrom": {"Ga": [[9.531, 7.541, 10.358], [5.052, 3.43, 9.158], [7.58, 8.923, 6.882], [3.692, 2.458, 4.488], [3.168, 0.133, 3.02], [2.415, 1.424, 8.145]], "O": [[3.408, 2.124, 2.618], [10.373, 7.368, 8.708], [8.938, 5.419, 4.038], [2.113, 9.047, 8.675], [0.931, 8.409, 6.034], [4.107, 5.268, 1.804], [8.079, 8.643, 0.314], [7.909, 0.4, 2.473], [5.14, 3.804, 7.336], [1.405, 1.466, 9.728], [4.233, 0.985, 8.218], [9.844, 0.425, 4.772], [6.79, 10.169, 5.583], [8.748, 7.783, 5.998], [6.178, 5.048, 4.49], [3.897, 2.845, 10.491], [5.335, 2.0, 5.196], [6.084, 0.203, 0.126], [9.01, 10.01, 7.6], [6.557, 9.252, 8.372], [9.828, 4.027, 9.241], [7.532, 2.065, 7.254], [2.497, 7.389, 1.07], [4.191, 9.355, 6.162], [5.021, 10.175, 3.252], [0.664, 1.004, 1.86], [0.234, 5.194, 6.758], [1.3, 0.534, 6.992], [5.285, 5.24, 9.673], [6.152, 7.52, 6.235], [7.927, 2.692, 4.635], [1.254, 6.153, 3.746], [2.061, 9.253, 3.468], [4.311, 7.305, 3.889], [8.016, 6.411, 9.45], [3.183, 10.472, 1.081], [2.298, 5.599, 9.563], [2.382, 3.181, 7.606], [9.688, 8.443, 3.114], [7.984, 4.915, 6.604], [2.943, 6.42, 6.879], [0.308, 2.999, 4.323], [6.935, 7.752, 3.587], [6.805, 3.091, 9.952], [8.755, 1.188, 10.054], [7.071, 5.315, 1.801], [0.182, 9.103, 0.426], [5.399, 7.634, 1.125], [1.323, 3.828, 1.455], [4.565, 7.92, 9.216], [10.06, 6.121, 1.002], [2.728, 0.91, 4.742], [3.113, 4.108, 4.75], [6.195, 2.551, 2.352], [8.853, 2.91, 1.74]], "Sn": [[6.639, 3.456, 6.031], [5.452, 8.776, 4.683], [7.313, 1.67, 0.929], [2.257, 2.027, 0.91], [5.617, 6.278, 2.734], [3.982, 6.437, 0.015], [7.578, 6.379, 5.205]], "Zn": [[5.214, 0.57, 6.608], [9.928, 4.042, 0.657], [1.296, 6.512, 5.717], [1.038, 4.235, 8.373], [3.419, 4.551, 6.646], [2.323, 9.693, 5.786], [6.575, 7.707, 9.774], [10.446, 0.461, 0.015], [7.122, 5.044, 10.448], [9.722, 1.688, 3.132], [0.322, 9.31, 7.791], [1.407, 5.717, 0.751], [9.772, 4.217, 5.39], [5.136, 9.589, 1.343], [10.013, 6.549, 2.923], [0.881, 1.534, 5.414], [8.476, 2.733, 8.768], [1.8, 7.135, 8.395], [0.514, 9.571, 2.332], [2.57, 7.413, 3.069], [7.944, 10.103, 9.412], [8.608, 0.922, 6.147], [6.657, 1.182, 3.824], [9.268, 5.826, 8.002], [4.402, 7.621, 7.27], [4.827, 9.972, 9.179], [7.737, 3.97, 3.059], [9.976, 8.993, 4.96], [2.138, 9.101, 0.034], [8.039, 8.993, 2.244], [4.706, 3.455, 1.654], [1.604, 4.23, 3.476]]}}, "structure_relaxed_by_dft": {"cubic_cell_side_angstrom": 10.51, "positions_angstrom": {"Ga": [[9.508, 7.524, 10.335], [5.02, 3.376, 9.116], [7.572, 8.905, 6.868], [3.697, 2.472, 4.478], [3.17, 0.144, 3.022], [2.405, 1.423, 8.133]], "O": [[3.399, 2.124, 2.613], [10.354, 7.364, 8.68], [8.917, 5.401, 4.025], [2.119, 9.061, 8.657], [0.938, 8.384, 6.034], [4.084, 5.256, 1.803], [8.05, 8.63, 0.313], [7.906, 0.399, 2.464], [5.137, 3.801, 7.302], [1.394, 1.452, 9.715], [4.246, 1.024, 8.22], [9.832, 0.415, 4.757], [6.793, 10.145, 5.554], [8.745, 7.747, 6.002], [6.169, 5.026, 4.471], [3.871, 2.834, 10.476], [5.342, 1.993, 5.183], [6.066, 0.201, 0.129], [8.991, 9.995, 7.592], [6.526, 9.235, 8.347], [9.807, 4.021, 9.209], [7.504, 2.041, 7.242], [2.492, 7.375, 1.074], [4.192, 9.347, 6.161], [5.024, 10.153, 3.248], [0.664, 0.998, 1.865], [0.233, 5.18, 6.736], [1.277, 0.542, 6.981], [5.251, 5.204, 9.644], [6.141, 7.494, 6.222], [7.945, 2.683, 4.634], [1.25, 6.142, 3.73], [2.061, 9.24, 3.484], [4.301, 7.292, 3.888], [7.989, 6.398, 9.416], [3.184, 10.44, 1.081], [2.277, 5.601, 9.543], [2.4, 3.188, 7.61], [9.665, 8.419, 3.117], [7.969, 4.902, 6.591], [2.938, 6.419, 6.867], [0.318, 2.992, 4.302], [6.925, 7.732, 3.581], [6.78, 3.066, 9.923], [8.734, 1.182, 10.035], [7.047, 5.305, 1.779], [0.179, 9.072, 0.431], [5.383, 7.61, 1.125], [1.309, 3.825, 1.449], [4.546, 7.909, 9.206], [10.026, 6.097, 0.996], [2.736, 0.919, 4.753], [3.125, 4.132, 4.729], [6.183, 2.542, 2.361], [8.825, 2.905, 1.732]], "Sn": [[6.636, 3.443, 6.013], [5.443, 8.757, 4.678], [7.294, 1.665, 0.927], [2.242, 2.029, 0.913], [5.6, 6.258, 2.731], [3.967, 6.415, 0.009], [7.567, 6.363, 5.191]], "Zn": [[5.214, 0.579, 6.603], [9.894, 4.036, 0.646], [1.291, 6.493, 5.696], [1.048, 4.258, 8.358], [3.417, 4.558, 6.629], [2.322, 9.673, 5.772], [6.553, 7.69, 9.76], [10.415, 0.448, 0.017], [7.092, 5.017, 10.398], [9.696, 1.684, 3.128], [0.321, 9.304, 7.78], [1.401, 5.712, 0.769], [9.751, 4.186, 5.38], [5.114, 9.56, 1.337], [9.991, 6.53, 2.912], [0.885, 1.53, 5.393], [8.47, 2.714, 8.741], [1.794, 7.146, 8.366], [0.511, 9.545, 2.339], [2.564, 7.405, 3.067], [7.907, 10.087, 9.395], [8.599, 0.921, 6.128], [6.644, 1.157, 3.817], [9.246, 5.823, 7.971], [4.405, 7.603, 7.264], [4.799, 9.954, 9.164], [7.718, 3.964, 3.046], [9.961, 8.969, 4.957], [2.133, 9.081, 0.041], [8.022, 8.97, 2.245], [4.705, 3.45, 1.642], [1.61, 4.226, 3.456]]}}, "run_times": ["melt and quench on the learned potential PET-MAD-S 1.6 (with VASP's single points, to correct its pressure), 6 runs (98 to 102 atoms): 1,667 to 3,427 s each on 16 vCPUs (AMD EPYC, Intel Xeon).", "r²SCAN+rVV10 relaxation in VASP, 6 runs (98 to 102 atoms): 551 to 1,462 s each on 16 vCPUs (AMD EPYC, Intel Xeon).", "r²SCAN response to a field in VASP, 4 runs (98 to 102 atoms): 1,282 to 3,453 s each on 16 vCPUs (AMD EPYC, Intel Xeon).", "r²SCAN+rVV10 force constants in VASP, 4 runs (98 to 102 atoms): 1,578 to 4,643 s each on 16 vCPUs (AMD EPYC, Intel Xeon).", "r²SCAN+rVV10 elastic constants in VASP, 6 runs (98 to 102 atoms): 2,379 to 9,106 s each on 16 vCPUs (AMD EPYC, Intel Xeon).", "HSE06 levels in VASP, 4 runs (98 to 102 atoms): 245 to 520 s each on 16 vCPUs (AMD EPYC, Intel Xeon).", "r²SCAN optical spectrum in VASP, 4 runs (98 to 102 atoms): 1,079 to 2,536 s each on 16 vCPUs (AMD EPYC, Intel Xeon)."]}